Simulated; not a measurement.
{"fragment": "Mo(PF3)2", "formula": "MoP2F6", "face": "Mo₃Si(110)", "about": "Part of a network of reactions for the thermal atomic layer deposition of Mo3Si on itself. The slab was cut from the crystal at rev-vdW-DF2's lattice (a = 4.891 Å), and is 6.7 Å thick, with its lowest 44% of atoms held and Si outermost. In rev-vdW-DF2 it had the lowest surface energy of 15 endings of 5 low-index faces that aren't polar, each in its smallest cell, at chemical potentials midway between those of the film's equilibria with its two neighbouring solids. In rev-vdW-DF2's tests of this slab with Cl, CO and an adatom, a finer k-mesh than the energies' moved an energy of adsorption by up to 0.008 eV (0.5%), a wider cell (where the site was the same) by 0.005 eV (0.3%), and more held layers by 0.05 eV (3.1%), where the percentages are of those energies' mean size.", "method": "Plane-wave PAW DFT. rev-vdW-DF2 made the structures and vibrations, from starts that learned potentials proposed, and r²SCAN+rVV10, optB88-vdW and RPBE are single points on those structures. optB88-vdW is close kin to rev-vdW-DF2, so their agreement shows little, and RPBE has no dispersion, so it binds large fragments too weakly. A star marks what is adsorbed. Each fragment is alone in its cell on a clean face, where a film that grows is crowded and rough. Energies are electronic, with no zero-point energy unless they say so. The slab is Mo48Si24, with its lowest 32 atoms held, in a cell of 1.35 nm² by 25 Å, with a dipole correction. Its k-mesh is 2×2 shifted for structures and 3×3 shifted for energies, which are extrapolated from a Gaussian smearing of 0.2 eV. Each energy had a search for lower electronic states. rev-vdW-DF2's also tested for a magnet, and the other methods have spin only where it found one. Free molecules and solids were relaxed in rev-vdW-DF2 too, in cells and meshes of their own, and each method has one cutoff for them and the slab. Atoms count as bonded within 1.22 times the sum of their covalent radii plus 0.1 Å, and hollows of different stacking aren't told apart. Wavenumbers are with the slab held still, so by the reduced mass the stretch of a bond to one of its atoms is too low, by up to about half where that atom is much the lighter.", "search": "The learned potential PET-MAD relaxed 112 starts, which were made by docking it at random sites. It then tried 96 changes to the lowest. Another learned potential relaxed 144 more starts. DFT relaxed 5 of the proposed structures.", "known_errors": ["Against 9 binding energies of H, O and small molecules on Ru, Rh and Ir, derived from measurements, the mean absolute error was 0.33 eV (29% of the mean size) in rev-vdW-DF2, 0.49 (43%) in r²SCAN+rVV10, 0.33 (29%) in optB88-vdW and 0.29 (25%) in RPBE. In rev-vdW-DF2, all of them were too strong. RPBE's error is mostly that of NH₃ and two alkanes, which it binds too weakly or not at all. In rev-vdW-DF2, 7 differences between them of over 0.2 eV (0.61 on average) were 25% off, and 100% had the right sign. So rev-vdW-DF2 missed our pass mark (0.2 eV and 25%, with differences under 50% off and 85% right in sign). Trends between faces are barely tested. No measured case had a halogen, a precursor or a large ligand, or was on Mo or a compound.", "In all 26 whole reactions that were checked against tabulated enthalpies (of metal halides, carbonyls and RuO₄), all four methods put the way from the gaseous precursor to the film too far uphill, by a mean 1.6 to 1.9 eV a molecule (47% to 57% of the mean size). Their spread doesn't show this error, and how it's shared among the steps is unknown.", "A random 75 early fragments were searched again, about three times as hard and from another seed. In rev-vdW-DF2 that found a state over 0.1 eV lower (3% of a mean formation energy) in 6 of them, by at most 0.8 eV. The larger ones among them had had about 50 to 65 starts on PET-MAD, where later ones have 112."], "first_starts_that_became_something_else_on_PET-MAD": {"Mo(PF2)(PF3)* + F*": 23, "Mo(PF2)F(PF3)*": 13, "Mo(PF)(PF3)* + 2 F*": 5, "Mo(PF2)2F* + F*": 2, "others": 7}, "formation_energy_eV": {"reaction": "Mo(solid) + 6 HF(g) + 2 PH3(g) → Mo(PF3)2* + 6 H2(g)", "rev-vdW-DF2": -4.52, "r²SCAN+rVV10": -4.99, "optB88-vdW": -4.81, "RPBE": -2.72, "range": "2.27 eV, 53% of their mean size (0.47 eV without RPBE)", "signs": "agree"}, "in_rev-vdW-DF2": {"bonded": "Mo to 3 Mo and 3 Si", "bonds_to_the_slab_Å": {"Mo1–Mo(s)": [2.52, 2.9, 2.96], "Mo1–Si(s)": [2.59, 2.75, 2.76]}, "own_bonds_Å": {"Mo1–P3": 2.35, "F2–P3": 1.59, "P3–F4": 1.59, "P3–F5": 1.58, "Mo1–P7": 2.35, "F6–P7": 1.58, "P7–F8": 1.61, "P7–F9": 1.58}, "bader_charge_e": -0.09, "bader_charges_e": {"Mo1": 0.39, "F2": -0.79, "P3": 2.19, "F4": -0.81, "F5": -0.8, "F6": -0.79, "P7": 2.14, "F8": -0.82, "F9": -0.79}, "work_function_eV": {"clean": 4.7, "with_it": 5.19}, "d_band_centre_of_the_bonded_atoms_when_clean_eV": -0.36, "largest_move_of_a_slab_atom_Å": 0.19, "wavenumbers_cm-1": "23 31 39 44 67 77 101 116 133 174 190 207 219 257 276 342 346 349 359 475 483 701 775 795 797 812 825", "structure_Å": "Mo1 0.00 0.00 1.00; F2 -0.33 1.16 4.17; P3 0.46 1.42 2.81; F4 0.29 3.00 2.81; F5 1.92 1.40 3.43; F6 -0.49 -2.06 3.64; P7 0.55 -1.73 2.49; F8 0.78 -3.26 2.04; F9 1.84 -1.66 3.41; Mo(s) 0.66 -1.29 -1.58; Mo(s) -1.36 0.15 -1.56; Mo(s) 1.14 1.56 -0.62; Si(s) -1.30 2.25 0.09; Si(s) 2.57 -0.48 0.13; Si(s) -1.38 -1.98 0.06"}, "run_times": ["a search for a fragment's poses with the learned potential PET-MAD (81 atoms): 921 s on 16 vCPUs (AMD EPYC).", "relaxations with a learned potential, and not DFT (81 atoms): 29 s on one shared H100.", "rev-vdW-DF2 relaxation of a slab, 6 runs (72 to 81 atoms): 31 to 448 s each on 16 vCPUs (AMD EPYC, Intel Xeon).", "rev-vdW-DF2 single point on a slab, with a search for lower electronic states, 3 runs (72 to 81 atoms): 15 to 264 s each on 16 vCPUs (AMD EPYC).", "r²SCAN+rVV10 single point on a slab, with a search for lower electronic states, 2 runs (72 to 81 atoms): 108 to 272 s each on 16 vCPUs (AMD EPYC).", "optB88-vdW single point on a slab, with a search for lower electronic states, 2 runs (72 to 81 atoms): 43 to 100 s each on 16 vCPUs (AMD EPYC).", "RPBE single point on a slab, with a search for lower electronic states, 2 runs (72 to 81 atoms): 35 to 41 s each on 16 vCPUs (AMD EPYC).", "rev-vdW-DF2 force constants of an adsorbate by finite differences in the DFT code, 2 runs (81 atoms): 439 to 796 s each on 16 vCPUs (AMD EPYC)."]}